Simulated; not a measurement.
{"formula": "La5Ru2Ag", "space_group": "I4/mcm", "property": "electric field gradients and quadrupole couplings", "method": {"name": "r²SCAN", "program": "dft", "known_error": "In our tests on 74 crystals, 83 quadrupole couplings of various elements lay typically 10% from the measured ones, and within 25% four times in five, though small ones can be far off."}, "notes": ["The gradients are for atoms at rest. Vzz is the tensor's principal value of largest size. A coupling is the size of eQVzz/h, for the isotope's tabulated quadrupole moment Q (Stone, IAEA, INDC(NDS)-0833, 2021). A site's number counts its element's sites in the structure's order."], "caution": "Some of these results are doubtful; see the notes after them.", "structure": {"cell": {"a": 7.957, "c": 14.247}, "sites": [["La", "4c", 0, 0, 0], ["La", "16l", 0.1625, 0.6625, 0.1299], ["Ru", "8h", 0.3566, 0.8566, 0], ["Ag", "4a", 0, 0, 0.25]], "relaxed_in": "r²SCAN", "starting_structure": "a calculated one from the Alexandria database"}, "values": {"sites": {"La1": {"Vzz_1e21_V_per_m2": 1.3, "asymmetry": 0.0, "Vzz_axis": "along c", "isotope": "139La", "quadrupole_coupling_size_MHz": 6.49, "highest_NQR_line_MHz": 1.39}, "La2": {"Vzz_1e21_V_per_m2": 7.28, "asymmetry": 0.38, "Vzz_axis": "towards a neighbouring Ru", "isotope": "139La", "quadrupole_coupling_size_MHz": 36.3, "highest_NQR_line_MHz": 7.65}, "Ru": {"Vzz_1e21_V_per_m2": -3.28, "asymmetry": 0.4, "isotope": "101Ru", "quadrupole_coupling_size_MHz": 36.5, "highest_NQR_line_MHz": 10.6}, "Ag": {"Vzz_1e21_V_per_m2": -4.79, "asymmetry": 0.0}}}, "ground_state": {"method": "r²SCAN", "program": "dft", "energy_above_hull_meV_per_atom": 19, "magnetic_order": "none"}, "notes_on_the_results": {"notes": ["At La1, a coarser mesh of k-points changes the gradient by 11%.", "At Ru and Ag, a coarser mesh of k-points may change the gradient by up to a quarter, or by 0.04 × 10²¹ V/m² where it is small."]}, "run_times": {"this_property": ["r²SCAN single point with electric field gradients (16 atoms, 432 k-points): 22 s on 16 vCPUs (AMD EPYC).", "r²SCAN single point with electric field gradients (16 atoms, 200 k-points): 37 s on 4 vCPUs (AMD EPYC).", "Together these used 8.3 vCPU-minutes."]}}